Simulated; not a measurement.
{"formula": "BaNi2Sn2O7", "space_group": "I4/mmm", "property": "effective masses", "method": {"name": "r²SCAN+U without spin–orbit coupling or phonons, as the bare bands' conductivity masses, averaged over each edge's carriers at 300 K", "program": "The DFT code and BoltzTraP2 26.3.1", "known_error": "We have no test on magnets, whose masses depend strongly on the functional and the U."}, "notes": ["A carrier's mass is the harmonic mean over directions.", "The distance to the next band is the least at one k-point, among the states within 0.1 eV of the edge.", "The moments are held in their order, which a real crystal may have lost at 300 K. Another order, even of nearly the same energy, can halve or double a heavy mass.", "These masses can depend strongly on the U, and with the same U two codes differed by a quarter in one of our tests. Real carriers in such a crystal may hop as small polarons, which are left out.", "The remaining notes are on the crystal's structure and ground state.", "In our tests on oxides of divalent Mn or Ni, the gap in r²SCAN with a U was mostly too narrow, by up to 1.8 eV.", "r²SCAN+U can choose the wrong magnetic order, or give one to a crystal that really has none."], "caution": "Some of these results are doubtful; see the notes after them.", "values": {"electron_mass_mₑ": 0.31, "electron_masses_by_direction_mₑ": {"in the ab plane": 0.29, "along c": 0.38}, "electron_density_of_states_mass_mₑ": 0.31, "effective_density_of_conduction_states_at_300_K_per_cm3": 4.3e+18, "distance_to_the_next_conduction_band_of_its_spin_eV": 1.88, "hole_mass_mₑ": 2.5, "hole_masses_by_direction_mₑ": {"in the ab plane": 1.7, "along c": 34}, "hole_density_of_states_mass_mₑ": 5.0, "effective_density_of_valence_states_at_300_K_per_cm3": 2.8e+20, "distance_to_the_next_valence_band_of_its_spin_eV": 0.0}, "structure": {"cell": {"a": 4.152, "c": 16.966}, "sites": [["Ba", "2a", 0, 0, 0], ["Ni", "4d", 0, 0.5, 0.25], ["Sn", "4e", 0, 0, 0.3809], ["O", "2b", 0, 0, 0.5], ["O", "4e", 0, 0, 0.2607], ["O", "8g", 0, 0.5, 0.1235]], "relaxed_in": "r²SCAN+U (U = 2.4 eV on Ni)", "starting_structure": "a calculated one from the Alexandria database"}, "ground_state": {"method": "r²SCAN+U", "program": "dft", "energy_above_hull_meV_per_atom": 49, "magnetic_order": "antiferromagnetic"}, "notes_on_the_results": {"notes": ["HSE06 puts a band edge in another valley, so the masses may differ from these.", "The magnetic cell is twice as large as the crystal's primitive cell. That folds the bands, so the next band can be the same one, brought from another wavevector."]}, "run_times": {"this_property": ["r²SCAN+U single point with band energies, 6 runs (24 atoms, 160 k-points, spin-polarised): from 29 s (bands at 42 k-points) to 83 s (bands at 320 k-points) on 16 vCPUs (AMD EPYC), summing to 6.0 min.", "BoltzTraP2, band interpolation and Boltzmann transport (24 atoms, 14 bands, 570 irreducible k-points): 20 s on 4 vCPUs (Intel Xeon).", "Together these used 98 vCPU-minutes."]}}